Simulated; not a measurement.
{"formula": "Ti2Co3In", "space_group": "P-3m1", "property": "Bader charges", "method": {"name": "r²SCAN, with Bader's analysis of the density", "program": "our DFT code", "known_error": "In our tests on over 100 crystals, our DFT code's and VASP's mean charges of an element differed by 0.01 e in the median, and by about 0.3 e at most, in perchlorates, where our DFT code's match a calculation with all the electrons."}, "notes": ["Sites are numbered by element in the order of the structure's list, and are given only where an element's atoms differ by 0.05 e or more.", "A Bader charge is not an oxidation state: in a salt it's usually smaller, and in an alloy it also counts how the atoms share the space.", "Our own script averages the atoms' charges, and gives any maximum of the density on a bond between two like atoms of a non-metal or metalloid to those atoms.", "Electrons between the atoms, as in an electride, count as an atom's unless the density has a maximum there.", "The remaining notes are on the crystal's structure and ground state.", "r²SCAN puts the magnetic metals Cr, Fe and Co too low in energy beside many of their compounds, so one that has been made can seem unstable, most of all where that element is among its competing phases.", "r²SCAN can give a metal moments that are too large, or that the real one lacks, and can choose the wrong order."], "caution": "The crystal's structure or ground state is in some doubt; see the notes after the results.", "structure": {"cell": {"a": 4.252, "c": 10.496}, "sites": [["Ti", "1a", 0, 0, 0], ["Ti", "1b", 0, 0, 0.5], ["Ti", "2d", "1/3", "2/3", 0.1697], ["Co", "2c", 0, 0, 0.237], ["Co", "2d", "1/3", "2/3", 0.418], ["Co", "2d", "1/3", "2/3", 0.9262], ["In", "2d", "1/3", "2/3", 0.6684]], "relaxed_in": "r²SCAN", "starting_structure": "a guess, made by putting other elements into another crystal's structure, and relaxing or resizing it with learned potentials"}, "values": {"mean_charges_e": {"Ti": 1.35, "Co": -0.91, "In": 0.02}, "charges_of_unlike_sites_e": {"Co1": -0.95, "Co2": -0.74, "Co3": -1.04}, "mean_basin_volumes_Å3": {"Ti": 9.9, "Co": 15.3, "In": 16.4}}, "ground_state": {"method": "r²SCAN", "program": "our DFT code", "energy_above_hull_meV_per_atom": 12, "magnetic_order": "ferromagnetic", "kind_of_order_is_decided_in_this_method": false}, "notes_on_the_results": {"notes": ["The remaining notes are on the crystal's structure and ground state.", "Learned potentials relaxed some other structures of this formula and put them higher, and DFT didn't calculate them, so one may still be lower.", "The magnetic order is undecided, since the lowest states are too close to rank with confidence."]}, "run_times": {"this_property": ["Our DFT code, r²SCAN single point with Bader charges (12 atoms, 576 k-points, spin-polarised): 46 s on 16 vCPUs (AMD EPYC)."]}}